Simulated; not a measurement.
{"formula": "Ti3N", "space_group": "P6_322", "property": "phonon-limited electrical resistivity", "method": {"name": "Harmonic phonons and their coupling to the electrons by linear response in r²SCAN, without spin–orbit coupling, and then the Boltzmann equation, whose result our own script scales to the converged plasma energy", "program": "dft", "known_error": "In our tests it gave 0.35 to 1.6 times the measured resistivities of 37 compounds, and typically 0.85 times."}, "notes": ["The mesh of phonons stands for a supercell 14 Å wide. The electrons' smearing of 0.4 eV, with which the phonons were calculated, can hide a weak charge-density wave. For the sums over the Fermi surface, the phonons and their coupling were interpolated onto a much denser mesh.", "The resistivity that is given without an axis is the inverse of the conductivity's mean over directions, the mean free path is a mean too, and the plasma energy a root mean square.", "In our tests on 20 superconductors, λ in r²SCAN was typically 1.5 times the value inferred from experiment."], "caution": "Some of these results are doubtful; see the notes after them.", "values": {"resistivity_300K_microohm_cm": 86, "resistivity_by_axis_300K_microohm_cm": {"a": 150, "c": 46}, "resistivity_rise_300K_percent_per_K": 0.39, "resistivity_77K_microohm_cm": 10, "resistivity_of_8nm_wire_along_best_of_three_axes_300K_microohm_cm": 65, "current_weighted_mean_free_path_300K_nm": 4.6, "drude_lifetime_300K_fs": 16, "electronic_thermal_conductivity_by_wiedemann_franz_300K_W_per_m_K": 8.5, "plasma_energy_eV": 1.9, "plasma_energy_by_axis_eV": {"a": 1.3, "c": 2.6}, "root_mean_square_fermi_speed_1e6_m_per_s": 0.24, "states_of_both_spins_at_fermi_level_per_eV_per_atom": 0.32, "electron_phonon_coupling_lambda": 0.24, "transport_electron_phonon_coupling": 0.28, "phonon_energy_below_which_half_of_the_transport_coupling_lies_meV": 22, "phonon_energy_below_which_half_of_the_resistivity_at_77K_lies_meV": 17}, "structure": {"cell": {"a": 5.135, "c": 4.826}, "sites": [["Ti", "6g", 0.3466, 0, 0], ["N", "2c", "1/3", "2/3", 0.25]], "relaxed_in": "r²SCAN", "starting_structure": "a calculated one from the Alexandria database"}, "ground_state": {"method": "r²SCAN", "program": "dft", "energy_above_hull_meV_per_atom": 14, "magnetic_order": "none"}, "notes_on_the_results": {"notes": ["The density of states is averaged over much less than 0.1 eV, and a mean over that range differs from it.", "In μΩ cm, the resistivity is 1207 times the transport coupling, λ_tr, over the square of the plasma energy in eV, times 0.91 for how fully 300 K excites the phonons, and times 0.98 for the rest: the current favours the states that scatter least, and the bands change within kT of the Fermi level. The rise with temperature and the value at 77 K are by Ziman's formula, which at 77 K lay 10 to 80% above the full Boltzmann equation in our tests.", "The wire is a square one along c, the best of three directions at right angles, whose walls scatter every electron diffusely. Wires in other directions may differ: in our two tests on cubic metals, they gave up to 7% more in NiAl, and about twice as much in ReO₃.", "The mean free path isn't scaled to the converged plasma energy, and its convergence with the mesh for the Fermi surface wasn't checked. With an eighth of the points on the mesh for the Fermi surface, the resistivity comes out within 1%, and the wire's differs by under 1%. The full mesh's density of states is within 3% of the converged one. The phonons' own mesh wasn't refined. The phonons were calculated directly at none of the wavevectors that would double the primitive cell, so an instability there could be missed."]}, "run_times": {"this_property": ["r²SCAN single point, 2 runs (8 atoms): 5 s (5×5×5 k-mesh) and 18 s (10×10×10 k-mesh) on 4 vCPUs.", "r²SCAN relaxation (8 atoms, 8×8×8 k-mesh, 3 steps): 10 s on 4 vCPUs (Intel Xeon 6975P-C).", "r²SCAN DFPT electron–phonon coupling with its ground state, Boltzmann resistivity and Eliashberg equations (8 atoms, 6×6×6 k-mesh, 3×3×3 q-mesh, 18×18×18 fine k- and q-mesh): 4.8 min on 60 vCPUs (Intel Xeon).", "Together these used 4.9 vCPU-hours."]}}